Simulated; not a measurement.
{"formula": "SnS", "space_group": "Pnma", "property": "relaxed structure and ground state", "method": {"name": "vdW-DF-cx", "program": "VASP 6.6.1", "in_general": "The crystal is relaxed with density functional theory in VASP, a plane-wave PAW code, using vdW-DF-cx, a nonlocal van der Waals functional, with spin. DFT starts from a learned potential's guess (PET-MAD or PET-OMat) where that lies near the starting structure, and from the starting structure too where the guess goes far. A few collinear magnetic orders are tried wherever a moment survives, and the relaxation keeps the starting symmetry unless such an order lowers it. All this is at 0 K, for perfectly ordered crystals, without zero-point energy, spin–orbit coupling or a Hubbard U. VASP gives the energies, forces and stresses, and our own optimiser moves the atoms and the cell, with the stress corrected for the finite cutoff."}, "structure": {"cell": {"a": 11.142, "b": 3.998, "c": 4.253}, "sites": [["Sn", "4c", 0.1185, 0.25, 0.11], ["S", "4c", 0.3531, 0.25, 0.0247]], "relaxed_in": "vdW-DF-cx", "starting_structure": "a measured one from the Crystallography Open Database", "before_relaxation": {"space_group": "Pnma", "cell": {"a": 11.2, "b": 3.987, "c": 4.334}, "sites": [["Sn", "4c", 0.1194, 0.25, 0.1198], ["S", "4c", 0.3508, 0.25, 0.0207]]}}, "values": {"volume_Å3_per_atom": 23.68, "density_g_per_cm3": 5.29, "formation_energy_eV_per_atom": -0.523, "band_gap_eV": 0.65, "least_direct_gap_eV": 0.76, "magnetic_order": "none"}, "measured": ["Measured at an unlisted temperature: a = 11.200 Å, b = 3.987 Å and c = 4.334 Å (Zeitschrift für Kristallographie 148, 295, 1978; COD 8104281). The relaxed volume is 2.1% smaller. In the measured cell, the relaxed fractional coordinates put every atom within 0.05 Å of its measured place."], "notes_on_the_results": {"notes": ["Relaxed SnS: space group Pnma, 8 atoms in the primitive cell, 23.68 Å³ per atom, 5.29 g/cm³", "Neighbours: Sn has 5 S (1 at 2.64, 2 at 2.68 and 2 at 3.21 Å) [1 more S at 3.34 Å]. S has 5 Sn (1 at 2.64, 2 at 2.68 and 2 at 3.21 Å). The shortest Sn–Sn distance is 3.44 Å.", "The strongest bonds, judged by their lengths, form layers, and the shortest contact between those is Sn–S at 3.34 Å.", "Formation energy: −0.523 eV per atom, from white Sn (space group I4_1/amd; vdW-DF-cx puts this form 56 meV per atom lower than grey Sn) and orthorhombic S₈ (space group Fddd).", "Magnetism: no moments survive from a start with parallel spins.", "Band gap (vdW-DF-cx): 0.65 eV, indirect, from a point near k = (0, 0, 0.43) to a point near k = (0, 0.32, 0). The least direct gap is 0.76 eV, at a point near k = (0, 0.31, 0). Here k is in the reciprocal axes of the conventional cell."]}, "run_times": {"this_calculation": ["VASP, vdW-DF-cx single point (8 atoms, 24 k-points, spin-polarised, light settings): 39 s on 16 vCPUs (AMD EPYC).", "The learned potential PET-OMat, finite-difference Hessian to precondition DFT's relaxation, 3 runs (8 atoms): 11 to 13 s each on 4 vCPUs (Intel Xeon), summing to 35 s.", "VASP, vdW-DF-cx relaxation, 3 runs (8 atoms): from 80 s (60 k-points, 3 steps) to 2.6 min (24 k-points, 6 steps) on 16 vCPUs (AMD EPYC), summing to 5.6 min.", "VASP, vdW-DF-cx single point with band energies (8 atoms, 100 k-points, bands at 201 k-points): 2.0 min on 16 vCPUs (AMD EPYC).", "Together these used 2.2 vCPU-hours."]}}